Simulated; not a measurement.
{"formula": "ZnTiO3", "space_group": "Cmc2_1", "property": "piezoelectric response", "method": {"name": "r²SCAN, from the Berry phases and stresses of strained cells, the Born charges and the vibrations at Γ, at 0 K", "program": "dft", "known_error": "In our tests of r²SCAN on three crystals like wurtzite, d₃₃ was 2 to 20% from the measured one, and a soft crystal's coefficients, or those whose electrons' and atoms' parts largely cancel, can be much further off."}, "notes": ["The coefficients are the independent ones of one domain, in Voigt's notation, with x along a and y in the plane of a and b. e is for a held strain, and d for a free crystal. Both change sign in the inverted crystal.", "The remaining notes are on the crystal's structure and ground state.", "The gap in r²SCAN is typically 20 to 30% too narrow, by our tests."], "caution": "Some of these results are doubtful; see the notes after them.", "values": {"largest_longitudinal_e_C_per_m2": null, "largest_longitudinal_d_pC_per_N": null, "largest_shear_d_pC_per_N": null, "size_of_hydrostatic_d_pC_per_N": null, "largest_longitudinal_g_mV_m_per_N": null, "largest_thickness_coupling_k2_percent": null, "largest_shear_thickness_coupling_k2_percent": null, "largest_clamped_film_e31f_C_per_m2": null, "largest_harvesting_figure_GPa": null, "e_C_per_m2": null, "d_pC_per_N": null}, "structure": {"cell": {"a": 3.02, "b": 13.706, "c": 5.093}, "sites": [["Zn", "4a", 0, 0.0455, 0], ["Ti", "4a", 0, 0.3268, 0.0194], ["O", "4a", 0, 0.0964, 0.3496], ["O", "4a", 0, 0.2448, 0.6625], ["O", "4a", 0, 0.4193, 0.2816]], "relaxed_in": "r²SCAN", "starting_structure": "a calculated one from the Alexandria database"}, "ground_state": {"method": "r²SCAN", "program": "dft", "energy_above_hull_meV_per_atom": 69, "magnetic_order": "none"}, "notes_on_the_results": {"notes": ["The numbers that follow are only as calculated, and are too unsure to count as results. A small error in the forces would change the coefficients e by more than a quarter, mostly through the vibration at 48 cm⁻¹. That vibration's kinetic energy is 52% O, 34% Zn and 14% Ti.", "Piezoelectric stress coefficients, with x along a and y in the plane of a and b: e₁₅ = −0.46, e₂₄ = −6.03, e₃₁ = 0.06, e₃₂ = 0.93 and e₃₃ = 2.54 C/m². Strain coefficients, for a free crystal, as calculated but too unsure to count: d₁₅ = −6.4, d₂₄ = −122, d₃₁ = −3.9, d₃₂ = 0.1 and d₃₃ = 11.0 pC/N.", "Elastic constants, with the atoms free and no field: C₁₁ = 357, C₁₂ = 95.7, C₁₃ = 131, C₂₂ = 222, C₂₃ = 117, C₃₃ = 277, C₄₄ = 49.3, C₅₅ = 72.0 and C₆₆ = 56.1 GPa.", "The longitudinal e is largest in size along (x, y, z) = (0.00, 0.85, 0.52), at −3.87 C/m². Of that, −0.18 comes from the electrons with the atoms held, and −3.69 from the atoms' shifts, to which the vibration at 48 cm⁻¹ (52% O, 34% Zn and 14% Ti, by kinetic energy) gives −5.91.", "A plate's most nearly longitudinal thickness vibration has a coupling k² of up to 11.5%, with the plate's normal along c. Along it, the static permittivity with the cell held is 20.4, and the stiffness against stretching is 277 GPa. A shear thickness vibration's k² is too unsure to count as a result, since a small error in the forces would change it by more than a quarter.", "A clamped film's transverse coefficient e₃₁,f is too unsure to count as a result, since a small error in the forces would change it by more than a quarter.", "The strain coefficients d are too unsure to count one by one, since together they would change by more than a quarter with C₁₁, C₂₂, … C₆₆ each 1 GPa stiffer and the vibrations stiffer by their likely error. Most of that change comes from the vibrations, the lowest of which is at 48 cm⁻¹. So stiffened, the largest longitudinal d would be 21.3 pC/N and the largest shear coefficient would be 60.2 pC/N. A plate's largest voltage coefficient g is less sensitive, and is 52.9 mV m/N in size, with the field along c. The hydrostatic coefficient, which is the polarisation that an equal pressure on all sides gives, is less sensitive, and is 7.2 pC/N in size. For a field along the polar axis, in whichever sense gives the larger result, the least of the three principal strain coefficients is −3.9 pC/N.", "Those oversensitive figures came out as follows: the shear k² 27.5%, e₃₁,f 8.42 C/m², e₃₁,f²/ε 48.5 GPa, the largest longitudinal d 45.1 pC/N and the largest shear coefficient 122.3 pC/N.", "The remaining notes are on the crystal's structure and ground state.", "Another structure of this formula, one from the Materials Project in space group R-3, lies 61 meV per atom below the crystal."]}, "run_times": {"this_property": ["r²SCAN DFPT Γ-point phonons, permittivity and Born charges with their ground state (10 atoms, 162 k-points, further k-points of its own for the field's response): 32 s on 16 vCPUs (Intel Xeon).", "r²SCAN DFPT Γ-point phonons with their ground state (10 atoms, 756 k-points): 2.0 min on 16 vCPUs (Intel Xeon).", "r²SCAN single point with Berry-phase polarisation, 7 runs (10 atoms, 320 k-points): 15 to 33 s each on 4 vCPUs (Intel Xeon), summing to 3.1 min.", "Together these used 54 vCPU-minutes."]}}